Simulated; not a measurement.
{"formula": "Pd2PtAu", "space_group": "R-3m", "property": "relaxed structure and formation energy", "method": {"name": "r²SCAN", "program": "our DFT code", "known_error": "On alloys and other crystals with few anions or none in our tests, it missed measured formation enthalpies by 0.05 eV per atom and volumes by 1.5% on average. Its competing phases and elements may have used any of our builds. Put on one zero, their energies agreed within 0.13 meV per atom in nine of ten, but about one magnetic run in fifty ended in another state."}, "notes": ["A learned potential took the relaxation's first steps, and DFT finished it. No distortion of lower symmetry was looked for, except any that an order of spins or orbitals brings, so the crystal may be unstable against one.", "The values with spin–orbit coupling rest on a further run, with no atom moved and the spins started along c. All the others leave it out. In our tests on six compounds, our DFT code and VASP differed by 0.01 eV per atom on average in the coupling's effect on the formation energy.", "The hull is built from a list of measured and predicted phases of these elements, in the same method. Most of those were relaxed by a learned potential and then loosely by DFT, which in a few left the potential's cell as it was.", "In our tests the cohesive energies of 22 transition metals missed by 0.4 eV per atom on average, and a compound carries its elements' errors in proportion.", "The states at the Fermi level are averaged over about 0.1 eV.", "The formation energy is relative to fcc Pd (ferromagnetic in r²SCAN, unlike the real metal; the moments lower that metal by about 10 meV per Pd atom), fcc Pt and fcc Au.", "Our list of phases has no other structure of this formula, so none was compared."], "caution": "Some of these results are doubtful; see the notes after them.", "values": {"formation_energy_eV_per_atom": -0.037, "energy_above_hull_meV_per_atom": 38, "cohesive_energy_eV_per_atom": 4.36, "band_gap_eV": 0.0, "states_at_fermi_level_per_eV_per_atom": 1.12, "unenhanced_sommerfeld_coefficient_mJ_per_K2_per_mol_of_atoms": 2.63, "density_g_per_cm3": 16.06, "volume_Å3_per_atom": 15.64, "magnetic_order": "ferromagnetic", "kind_of_order_is_decided_in_this_method": false, "net_moment_μB_per_formula_unit": 0.97, "formation_energy_with_spin_orbit_eV_per_atom": -0.048, "band_gap_with_spin_orbit_eV": 0.0, "dimensions_of_bonding": 3, "is_polar": false, "nearest_neighbours_Å": {"Pd–Pt": 2.78, "Au–Au": 2.8}, "neighbours": {"Pd": "3 Pt at 2.78 Å, 6 Pd at 2.80 Å and 3 Au at 2.85 Å [cuboctahedron]", "Pt": "6 Pd at 2.78 Å and 6 Pt at 2.80 Å [cuboctahedron]", "Au": "6 Au at 2.80 Å and 6 Pd at 2.85 Å [cuboctahedron]"}, "lowest_mixture_of_other_formulas": [{"formula": "PdAu", "space_group": "I4_1/amd", "share_of_atoms": 0.5, "formation_energy_eV_per_atom": -0.111, "structure_is_from": "our own calculations"}, {"formula": "PdPt", "space_group": "R-3m", "share_of_atoms": 0.5, "formation_energy_eV_per_atom": -0.04, "structure_is_from": "the Materials Project"}], "energy_above_that_mixture_meV_per_atom": 38}, "structure": {"cell": {"a": 2.803, "c": 27.582}, "sites": [["Pd", "6c", 0, 0, 0.2516], ["Pt", "3a", 0, 0, 0], ["Au", "3b", 0, 0, 0.5]], "relaxed_in": "r²SCAN", "before_relaxation": {"source": "a calculated one from the Alexandria database", "space_group": "R-3m", "cell": {"a": 2.825, "c": 27.879}, "sites": [["Pd", "6c", 0, 0, 0.2515], ["Pt", "3a", 0, 0, 0], ["Au", "3b", 0, 0, 0.5]]}}, "notes_on_the_results": {"notes": ["The magnetic order is undecided, since the lowest states are too close to rank with confidence. DFT often gives a metal weak moments that the real one lacks, so this one's may not be real.", "Its states at the Fermi level have no value with spin–orbit coupling, since the ground state and the further runs with it and without it don't all have the same net moment, which may or may not be the coupling's doing.", "The moments vanish in a run with spin–orbit coupling, so the magnetic order that is given may exist only without it."]}, "run_times": {"relaxation_and_ground_state": ["The learned potential PET-MAD, first guess at the structure, which DFT may not use (4 atoms): 9 s on 4 vCPUs (Intel Xeon).", "Our DFT code, r²SCAN single point, 9 runs: from 6 s (4 atoms, 675 k-points, light settings) to 18 s (8 atoms, 361 k-points, spin-polarised, light settings) on 4 vCPUs, summing to 1.9 min.", "Our DFT code, r²SCAN single point (8 atoms, 1,728 k-points, spin-polarised): 24 s on 16 vCPUs (AMD EPYC).", "Our DFT code, r²SCAN relaxation, 2 runs (4 atoms, 675 k-points, spin-polarised, 5 steps): 21 to 62 s each on 4 vCPUs.", "Our DFT code, r²SCAN relaxation, 2 runs (4 atoms, 3,456 k-points, 5 steps): 13 s and 26 s (spin-polarised) on 16 vCPUs (AMD EPYC).", "Our DFT code, r²SCAN single point, 4 runs (8 atoms, 392 k-points, spin-polarised, light settings): 22 to 31 s each on 16 vCPUs (AMD EPYC), summing to 1.7 min.", "Our DFT code, r²SCAN single point with band energies (4 atoms, 3,456 k-points, bands at 338 k-points, spin-polarised): 17 s on 16 vCPUs (AMD EPYC).", "Our DFT code, r²SCAN single point with density of states, 2 runs (4 atoms, 2,000 k-points, spin-polarised): 17 s each on 16 vCPUs (AMD EPYC).", "Our DFT code, r²SCAN+SOC single point with density of states, 2 runs (4 atoms, 2,000 k-points): 31 to 50 s each on 16 vCPUs (AMD EPYC).", "Our DFT code, r²SCAN+SOC single point with density of states (4 atoms, 2,000 k-points): 4.2 min on 16 vCPUs (AMD EPYC).", "Together these used 2.7 vCPU-hours."]}}